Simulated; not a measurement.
{"formula": "BiCdO2Cl", "space_group": "P2_1/m", "property": "relaxed structure and ground state", "method": {"name": "rev-vdW-DF2", "program": "VASP 6.6.1", "in_general": "The crystal is relaxed with density functional theory in VASP, a plane-wave PAW code, using rev-vdW-DF2, a nonlocal van der Waals functional, with spin. DFT starts from a learned potential's guess (PET-MAD or PET-OMat) where that lies near the starting structure, and from the starting structure too where the guess goes far. A few collinear magnetic orders are tried wherever a moment survives, and the relaxation keeps the starting symmetry unless such an order lowers it. All this is at 0 K, for perfectly ordered crystals, without zero-point energy, spin–orbit coupling or a Hubbard U. VASP gives the energies, forces and stresses, and our own optimiser moves the atoms and the cell, with the stress corrected for the finite cutoff.", "caveats": ["Spin–orbit coupling, which is left out, may narrow this gap. In our tests on 266 insulators with bismuth, pooled over methods from PBE and r²SCAN to hybrids and G₀W₀, it took 0.45 eV off the gap in the median, and up to 1.7."]}, "values": {"volume_Å3_per_atom": 19.15, "density_g_per_cm3": 6.75, "formation_energy_eV_per_atom": -1.322, "band_gap_eV": 2.94, "least_direct_gap_eV": 3.08, "magnetic_order": "none"}, "structure": {"cell": {"a": 6.115, "b": 4.195, "c": 7.588, "beta": 100.42}, "sites": [["Bi", "2e", 0.1928, 0.25, 0.4035], ["Cd", "2e", 0.1574, 0.25, 0.9028], ["O", "2e", 0.9533, 0.25, 0.5924], ["O", "2e", 0.9876, 0.25, 0.1446], ["Cl", "2e", 0.5359, 0.25, 0.8089]], "relaxed_in": "rev-vdW-DF2", "starting_structure": "a measured one from the Crystallography Open Database", "before_relaxation": {"space_group": "P2_1/m", "cell": {"a": 6.059, "b": 4.14, "c": 7.588, "beta": 101.53}, "sites": [["Bi", "2e", 0.1899, 0.25, 0.4046], ["Cd", "2e", 0.1637, 0.25, 0.9092], ["O", "2e", 0.945, 0.25, 0.6], ["O", "2e", 0.987, 0.25, 0.136], ["Cl", "2e", 0.536, 0.25, 0.8182]]}}, "measured": ["Measured at 293 K: a = 6.059 Å, b = 4.140 Å, c = 7.588 Å and β = 101.53° (Kirik et al., Acta Crystallographica C, 2001; COD 2012362). The relaxed volume is 2.6% larger. In the measured cell, the relaxed fractional coordinates put every atom within 0.09 Å of its measured place."], "notes_on_the_results": {"notes": ["Relaxed BiCdO₂Cl: space group P2_1/m, 10 atoms in the primitive cell, 19.15 Å³ per atom, 6.75 g/cm³", "Neighbours: Bi has 4 O (1 at 2.13, 1 at 2.23 and 2 at 2.28 Å) and 3 Cl (2 at 3.27 and 1 at 3.40 Å). Cd has 4 O (1 at 2.27, 2 at 2.28 and 1 at 2.46 Å), 3 Cl (1 at 2.54 and 2 at 3.35 Å) and 2 Cd at 3.36 Å [1 more Cl at 3.74 Å]. O1 has 3 Bi (1 at 2.23 and 2 at 2.28 Å) and 1 Cd at 2.46 Å. O2 has 1 Bi at 2.13 Å and 3 Cd (1 at 2.27 and 2 at 2.28 Å). Cl has 3 Cd (1 at 2.54 and 2 at 3.35 Å) and 3 Bi (2 at 3.27 and 1 at 3.40 Å). The shortest Bi–Cd distance is 3.55 Å and Bi–Bi 3.65 Å.", "The strongest bonds, judged by their lengths, form layers, and the shortest contact between those is Bi–Cl at 3.27 Å. The longer bonds between the layers would make it count as three-dimensional if all were about 0.1 Å shorter, so calling it layered says little about how firmly the layers hold.", "Formation energy: −1.322 eV per atom, from rhombohedral Bi (space group R-3m), hcp Cd (space group P6_3/mmc), O₂ molecules and Cl₂ molecules.", "Magnetism: no moments survive from a start with parallel spins.", "Band gap (rev-vdW-DF2): 2.94 eV, indirect, from a point near k = (0.28, 0, 0.25) to the zone-boundary point k = (0, 0, 0.5). The least direct gap is 3.08 eV, at the zone-boundary point k = (0, 0, 0.5). Spin–orbit coupling, which is left out, may narrow this gap. In our tests on 266 insulators with bismuth, pooled over methods from PBE and r²SCAN to hybrids and G₀W₀, it took 0.45 eV off the gap in the median, and up to 1.7. Here k is in the reciprocal axes of the conventional cell."]}, "run_times": {"this_calculation": ["VASP, rev-vdW-DF2 single point (10 atoms, 24 k-points, spin-polarised, light settings): 42 s on 16 vCPUs (Intel Xeon).", "The learned potential PET-OMat, finite-difference Hessian to precondition DFT's relaxation, 2 runs (10 atoms): 10 to 12 s each on 4 vCPUs (Intel Xeon).", "VASP, rev-vdW-DF2 relaxation, 2 runs (10 atoms): 2.5 min (24 k-points, 4 steps) and 5.0 min (100 k-points, 3 steps) on 16 vCPUs (AMD EPYC).", "VASP, rev-vdW-DF2 single point with band energies (10 atoms, 48 k-points, bands at 197 k-points): 4.4 min on 16 vCPUs (AMD EPYC).", "Together these used 3.4 vCPU-hours."]}}